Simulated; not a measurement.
{"material": "amorphous Si₆₂Na₂₀Li₁₈ oxide", "family": "silicate glasses and oxynitrides", "design": {"base": "Si", "second": "Li", "second_percent": 18, "third": "Na", "third_percent": 20, "fourth": null, "fourth_percent": 0, "nitrogen": 0}, "nominal_atomic_percent": {"Li": 7.41, "Na": 8.23, "O": 58.85, "Si": 25.51}, "method": "One cell of this glass, which learned potentials quenched from the melt and DFT then relaxed. One cell's values scatter about the glass's. Springs kept the hot anions from pairing. So fast a quench leaves more disorder than a real glass has, and the composition may really crystallise or unmix. VASP then calculated the cells in r²SCAN+rVV10 at one k-point, without spin. A learned potential proposes how the ions follow a strain or a field, and directions in which it slides are pinned. That can leave one cell's modulus a fifth too high. The moduli are Voigt's averages, an upper bound. Neighbours are counted within 1.32 times the cation's usual distance to its three nearest anions, and their means are over the cations. The mean bond length averages each kind of bond's median. The formation energy is from the elements' crystals and molecules, with no correction. The electrons' responses are plain r²SCAN's. The spectrum is of independent electrons on a finer mesh, with the empty bands raised by HSE06's shift. Tauc's line is fitted where α is 30,000 to 200,000 per cm, and no gap is given where it ends well below the cells' lowest transitions. The index is at 633 nm, from ε∞ in a finite field, with that spectrum's dispersion.", "check_against_measurements": {"summary": "Against measurements on dense films and bulk glasses of oxides and oxynitrides, this method's mean error, and its root-mean-square error in a change, were: density 1% low and 5% (45 cases); Young's modulus 18% low and 21% (29 cases); index 1% high and 3% (34 cases); dielectric constant κ 3% low and 37% (76 cases); Tauc gap 13% low and 23% (31 cases, and 1 with no value). Over amorphous materials of all sorts, they were 1% high and 2% for 50 bond lengths, and 1% high and 13% for 53 coordination numbers. No formation energy or thermal conductivity was compared.", "properties": {"density": {"bar": "met", "least_change_taken_as_resolved": "12%"}, "Young's modulus": {"bar": "missed, with an error in a change of 21% (23% among films), against a bar of 11% and 64% for predicting no change", "least_change_taken_as_resolved": "26%"}, "refractive index": {"bar": "missed, with an error in a change of 4.1% among films, against a bar of 3.5% and 19% for predicting no change", "least_change_taken_as_resolved": "7%"}, "dielectric constant κ": {"bar": "missed, with an error in a change of 37% (45% among films), against a bar of 15% and 90% for predicting no change", "least_change_taken_as_resolved": "45%"}, "Tauc gap": {"bar": "missed, with an error in a change of 23%, against a bar of 9% and 39% for predicting no change", "least_change_taken_as_resolved": "26%"}, "mean bond length": {"bar": "missed, with an error in a change of 2.7% among films, against a bar of 2% and 22% for predicting no change", "least_change_taken_as_resolved": "4%"}, "mean coordination number": {"bar": "missed, with an error in a change of 13% (15% among films), against a bar of 10% and 69% for predicting no change", "least_change_taken_as_resolved": "17%"}}}, "atoms_in_the_cell": {"Li": 8, "Na": 8, "O": 60, "Si": 26}, "density_g_per_cm3": 2.249, "youngs_modulus_gpa": 49.049, "mean_coordination": 4.071, "mean_bond_length_angstrom": 1.866, "formation_energy_ev_per_atom": -2.81, "bulk_modulus_gpa": 36.177, "shear_modulus_gpa": 19.249, "failures": [], "structure_from_the_learned_potential": {"cubic_cell_side_angstrom": 11.255, "positions_angstrom": {"Li": [[5.252, 2.809, 10.761], [8.42, 10.13, 10.515], [0.796, 10.434, 0.779], [1.383, 8.652, 6.14], [5.597, 9.718, 0.394], [10.69, 1.974, 4.842], [10.005, 0.991, 7.713], [0.043, 8.379, 10.892]], "Na": [[8.569, 3.275, 0.735], [7.036, 1.369, 9.494], [2.343, 2.055, 0.446], [1.706, 5.466, 9.572], [4.106, 5.0, 2.659], [3.216, 7.016, 5.155], [3.815, 2.834, 8.305], [1.547, 10.068, 3.642]], "O": [[9.536, 5.371, 0.838], [1.263, 7.828, 4.337], [0.764, 5.155, 3.934], [3.164, 1.512, 6.376], [3.015, 11.006, 8.291], [6.451, 9.732, 6.607], [2.862, 7.759, 9.815], [10.411, 10.212, 11.127], [11.098, 2.844, 2.87], [1.853, 3.22, 9.26], [7.028, 3.091, 5.354], [1.724, 2.852, 4.609], [1.605, 8.895, 0.554], [4.144, 1.434, 10.108], [7.189, 8.786, 8.961], [4.154, 8.181, 0.881], [7.676, 0.886, 2.574], [5.541, 3.951, 9.412], [2.406, 7.494, 7.173], [5.544, 10.814, 8.879], [2.297, 3.793, 2.136], [8.072, 5.709, 5.757], [9.986, 4.951, 7.331], [8.327, 5.315, 3.139], [3.763, 10.118, 10.658], [9.17, 0.627, 9.545], [4.372, 3.232, 4.762], [11.127, 6.522, 10.274], [10.46, 6.92, 2.846], [7.014, 10.864, 0.263], [3.847, 9.759, 3.108], [10.488, 6.731, 5.474], [1.725, 10.489, 5.942], [0.912, 1.133, 7.636], [8.132, 10.927, 4.931], [9.212, 4.509, 9.809], [4.737, 8.438, 8.058], [0.504, 1.12, 10.215], [8.533, 6.982, 10.178], [10.012, 1.448, 0.822], [6.635, 2.238, 0.546], [8.039, 3.157, 7.867], [5.973, 5.207, 4.358], [8.196, 7.437, 1.616], [10.575, 2.743, 8.53], [5.562, 11.209, 4.632], [4.304, 7.088, 3.294], [1.055, 0.587, 1.911], [7.348, 7.57, 4.071], [4.074, 5.951, 8.535], [3.36, 0.978, 3.778], [10.122, 0.538, 3.39], [9.386, 1.884, 6.066], [6.924, 1.019, 6.786], [8.6, 9.651, 2.81], [6.086, 8.927, 2.258], [5.314, 4.485, 6.861], [6.71, 6.205, 8.384], [5.203, 0.459, 1.98], [8.938, 7.359, 7.576]], "Si": [[10.954, 1.338, 2.173], [7.412, 5.968, 4.321], [9.438, 3.839, 8.363], [5.955, 9.454, 8.115], [8.622, 11.155, 3.406], [9.408, 6.218, 6.52], [9.72, 5.901, 10.532], [5.48, 5.13, 8.393], [4.519, 8.378, 2.468], [7.83, 7.294, 8.769], [6.667, 0.816, 1.253], [4.549, 11.22, 3.359], [1.212, 3.726, 3.267], [2.178, 0.293, 7.001], [6.737, 11.045, 5.725], [0.201, 6.688, 4.135], [5.68, 3.971, 5.392], [3.152, 2.137, 4.879], [0.774, 2.135, 8.949], [2.99, 8.729, 11.112], [4.062, 11.239, 9.512], [7.924, 2.297, 6.458], [7.553, 8.443, 2.701], [10.281, 0.49, 10.682], [3.464, 7.462, 8.323], [9.193, 6.26, 2.124]]}}, "structure_relaxed_by_dft": {"cubic_cell_side_angstrom": 11.253, "positions_angstrom": {"Li": [[5.228, 2.825, 10.783], [8.389, 10.126, 10.484], [0.789, 10.42, 0.792], [1.377, 8.653, 6.13], [5.567, 9.737, 0.414], [10.711, 1.981, 4.84], [10.004, 0.959, 7.705], [0.032, 8.376, 10.885]], "Na": [[8.569, 3.278, 0.779], [7.021, 1.395, 9.508], [2.352, 2.027, 0.453], [1.711, 5.465, 9.569], [4.152, 4.993, 2.616], [3.193, 6.975, 5.154], [3.804, 2.85, 8.311], [1.561, 10.083, 3.656]], "O": [[9.54, 5.371, 0.84], [1.271, 7.838, 4.33], [0.779, 5.165, 3.911], [3.159, 1.524, 6.381], [3.017, 10.998, 8.284], [6.459, 9.726, 6.608], [2.883, 7.747, 9.822], [10.402, 10.202, 11.127], [11.099, 2.859, 2.848], [1.845, 3.225, 9.265], [7.021, 3.079, 5.333], [1.71, 2.855, 4.604], [1.604, 8.878, 0.56], [4.134, 1.437, 10.103], [7.199, 8.787, 8.96], [4.165, 8.194, 0.889], [7.668, 0.89, 2.579], [5.546, 3.953, 9.42], [2.4, 7.499, 7.179], [5.548, 10.816, 8.879], [2.325, 3.777, 2.131], [8.072, 5.705, 5.765], [9.988, 4.944, 7.335], [8.331, 5.31, 3.144], [3.758, 10.114, 10.65], [9.157, 0.615, 9.538], [4.361, 3.24, 4.759], [11.126, 6.512, 10.258], [10.454, 6.927, 2.845], [7.007, 10.869, 0.264], [3.841, 9.76, 3.116], [10.495, 6.715, 5.466], [1.721, 10.5, 5.931], [0.914, 1.13, 7.642], [8.134, 10.924, 4.93], [9.211, 4.492, 9.816], [4.741, 8.436, 8.062], [0.494, 1.119, 10.218], [8.529, 6.964, 10.174], [9.999, 1.445, 0.82], [6.628, 2.253, 0.556], [8.027, 3.164, 7.857], [5.972, 5.21, 4.356], [8.181, 7.43, 1.612], [10.558, 2.722, 8.529], [5.558, 11.204, 4.633], [4.31, 7.08, 3.304], [1.059, 0.596, 1.91], [7.366, 7.573, 4.075], [4.082, 5.947, 8.52], [3.352, 0.98, 3.783], [10.121, 0.552, 3.388], [9.386, 1.889, 6.061], [6.919, 1.019, 6.784], [8.609, 9.655, 2.801], [6.084, 8.937, 2.278], [5.326, 4.473, 6.86], [6.716, 6.205, 8.368], [5.195, 0.465, 1.982], [8.952, 7.36, 7.574]], "Si": [[10.95, 1.346, 2.167], [7.414, 5.968, 4.327], [9.432, 3.829, 8.362], [5.96, 9.452, 8.116], [8.624, 11.158, 3.405], [9.415, 6.212, 6.518], [9.719, 5.887, 10.529], [5.49, 5.125, 8.386], [4.52, 8.377, 2.483], [7.837, 7.291, 8.762], [6.661, 0.825, 1.257], [4.543, 11.222, 3.362], [1.221, 3.733, 3.251], [2.179, 0.299, 7.0], [6.738, 11.04, 5.723], [0.208, 6.695, 4.125], [5.678, 3.97, 5.383], [3.143, 2.147, 4.878], [0.764, 2.135, 8.953], [2.993, 8.723, 11.116], [4.063, 11.236, 9.506], [7.919, 2.298, 6.449], [7.557, 8.447, 2.701], [10.268, 0.485, 10.682], [3.471, 7.457, 8.322], [9.189, 6.261, 2.125]]}}, "run_times": ["melt and quench on the learned potential PET-MAD-S 1.6 (with VASP's single points, to correct its pressure), 6 runs (102 atoms): 4,443 to 6,888 s each on 4 vCPUs (AMD EPYC).", "r²SCAN+rVV10 relaxation in VASP, 6 runs (102 atoms): 396 to 1,273 s each on 16 vCPUs (AMD EPYC, Intel Xeon).", "r²SCAN response to a field in VASP, 4 runs (102 atoms): 860 to 1,852 s each on 16 vCPUs (AMD EPYC, Intel Xeon).", "r²SCAN+rVV10 force constants in VASP, 4 runs (102 atoms): 763 to 1,349 s each on 16 vCPUs (AMD EPYC).", "r²SCAN+rVV10 elastic constants in VASP, 6 runs (102 atoms): 1,252 to 2,685 s each on 16 vCPUs (AMD EPYC, Intel Xeon).", "HSE06 levels in VASP, 4 runs (102 atoms): 84 to 167 s each on 16 vCPUs (AMD EPYC).", "r²SCAN optical spectrum in VASP, 4 runs (102 atoms): 523 to 666 s each on 16 vCPUs (AMD EPYC).", "r²SCAN response to a field in VASP (again, by damped steps, as the Born charges had missed their sum rule) (102 atoms): 1,998 s on 16 vCPUs (AMD EPYC)."]}